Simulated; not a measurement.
{"formula": "CaPdNpO6", "space_group": "P-31c", "property": "magnetic ordering temperature, exchange couplings and magnons", "method": {"name": "r²SCAN fit to collinear orders' energies, with a classical Monte Carlo", "program": "The DFT code and UppASD 6.0.2", "known_error": "Our tests had too few crystals with such spins to give its error."}, "notes": ["These values belong to the calculated collinear order, which may well not be the real one, and another order would have others.", "The couplings are from the energies of collinear orders, with the relaxed crystal held. 10 runs were made, in cells of up to 36 atoms. The k-meshes have 24 to 48 points.", "The Curie–Weiss temperature is much rougher than an ordering temperature, and can have the wrong sign where couplings compete.", "With the same couplings, quantum spins S would have mean-field and Curie–Weiss temperatures (S + 1)/S times as large as these classical ones.", "The remaining notes are on the crystal's structure and ground state.", "A partly filled 5f shell has several states in r²SCAN, and a calculation can end in one that is up to 0.1 eV per atom above the lowest, with another gap and another ranking of the magnetic orders.", "The ground state's moments on neptunium are the spins alone, without the orbital moments that spin–orbit coupling brings. The real moments on neptunium, and their order, may be quite different, or they may vanish.", "r²SCAN puts the filled 5f levels of neptunium too high and the empty ones too low, so the real gap may be much wider than r²SCAN's, as it was by 1.5 to 2 eV in our tests of three dioxides.", "With spin–orbit coupling a gap in r²SCAN is usually too narrow, so it needn't be nearer the real one than the gap without.", "r²SCAN can choose the wrong magnetic order, or give one to a crystal that really has none."], "caution": "Some of these results are doubtful; see the notes after them.", "values": {"curie_temperature_K": null}, "structure": {"cell": {"a": 5.288, "c": 10.188}, "sites": [["Ca", "2b", 0, 0, 0], ["Pd", "2c", "1/3", "2/3", 0.25], ["Np", "2d", "2/3", "1/3", 0.25], ["O", "12i", 0.0086, 0.3597, 0.1409]], "relaxed_in": "r²SCAN", "starting_structure": "a calculated one from the Alexandria database"}, "ground_state": {"method": "r²SCAN", "program": "dft", "energy_above_hull_meV_per_atom": 31, "magnetic_order": "ferromagnetic", "kind_of_order_is_decided_in_this_method": false}, "notes_on_the_results": {"notes": ["Because of the f moments of Np, none of the figures below is given as a value.", "They are fitted to E = −Σ J e·e over pairs of unit vectors, so a positive J favours parallel spins. There are 3 couplings, out to 8.0 Å, which take in those of longer bonds. The fit misses the energies by 0.00 meV per spin, where those energies span 0.10 meV per spin. The spins are Np 1.0 μB, by the orders' net moments. Spin–orbit coupling is left out, and the functional describes the f moments of Np badly, so what follows may be far from the truth.", "The chief couplings in meV, each with the first atom's number of such neighbours: Np–Np 0.00 (6 at 5.29 Å), +0.02 (6 at 5.94 Å), −0.01 (6 at 7.95 Å).", "All of one atom's couplings add up to: Np +0.05 meV.", "Cooled in UppASD, the model ends in another collinear order, 0.02 meV per spin below this order. That gain is 46.6% of the cooled state's energy. In that state the Np–Np pairs at 5.94 Å that are parallel in this order have a mean cosine of +0.33, and the Np–Np pairs at 7.95 Å that are parallel in this order have a mean cosine of −1.00.", "In a classical Monte Carlo (UppASD) the cooled state orders at 0.21 K, against 0.38 K in mean field. That state isn't the collinear order that was calculated. The Curie–Weiss temperature is +0.20 K for these classical spins.", "The remaining notes are on the crystal's structure and ground state.", "The magnetic order is undecided, since the lowest states are too close to rank with confidence."]}, "run_times": {"this_property": ["r²SCAN single point, 2 runs (18 atoms, 48 k-points, spin-polarised): 47 to 88 s each on 4 vCPUs (Intel Xeon).", "r²SCAN single point, 8 runs (36 atoms, spin-polarised): from 28 s to 1.8 min (both of those: 24 k-points) on 16 vCPUs (Intel Xeon), summing to 6.1 min.", "UppASD, classical Heisenberg Monte Carlo temperature scan with the model's ground state (2 spins and 18 couplings per cell, supercells of some thousands of spins): 32 s on 16 vCPUs (Intel Xeon).", "Together these used 1.9 vCPU-hours."]}}